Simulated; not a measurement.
{"formula": "LiTh2Ir4Si3", "space_group": "P-4m2", "property": "plasma frequency and Fermi velocity", "method": {"name": "r²SCAN", "program": "The DFT code and BoltzTraP2 26.3.1", "known_error": "In our tests on 28 metals, its plasma frequencies missed the measured ones by 13% in the median and were mostly too high, most of all in the magnets Fe and FeSn, at 1.7 and 2.6 times the measured."}, "notes": ["BoltzTraP2 interpolated the bands from 312 irreducible k-points. The sums over the Fermi surface are at 300 K, without spin–orbit coupling. The plasma frequency is Drude's, unscreened. All electrons are taken to have one mean free path λ, which isn't calculated. Correlations that make electrons heavier are left out."], "structure": {"cell": {"a": 4.121, "c": 10.144}, "sites": [["Li", "1a", 0, 0, 0], ["Th", "2g", 0, 0.5, 0.2412], ["Ir", "1c", 0.5, 0.5, 0.5], ["Ir", "1d", 0, 0, 0.5], ["Ir", "2g", 0, 0.5, 0.861], ["Si", "1b", 0.5, 0.5, 0], ["Si", "2g", 0, 0.5, 0.6267]], "relaxed_in": "r²SCAN", "starting_structure": "a calculated one from the Alexandria database"}, "values": {"plasma_frequency_eV": 3.17, "rms_fermi_velocity_1e5_m_per_s": 3.36, "resistivity_times_mean_free_path_1e-16_ohm_m2": 18.3, "lowest_plasma_frequency_eV": 2.82, "highest_plasma_frequency_eV": 3.33, "resistivity_times_mean_free_path_along_best_axis_1e-16_ohm_m2": 16.9, "resistivity_times_mean_free_path_along_worst_axis_1e-16_ohm_m2": 21.8}, "ground_state": {"method": "r²SCAN", "program": "dft", "energy_above_hull_meV_per_atom": 1, "magnetic_order": "none"}, "notes_on_the_results": {"notes": ["The plasma frequency is 3.33 eV in the ab plane and 2.82 along c, with a root mean square of 3.17. On their own k-mesh, these sums have 0.59 states per eV and atom at the Fermi level.", "The resistivity times λ is 16.9 × 10⁻¹⁶ Ω m² in the ab plane and 21.8 along c, with a harmonic mean of 18.3."]}, "run_times": {"this_property": ["r²SCAN single point with band energies (10 atoms, 256 k-points, bands at 56 k-points): 45 s on 4 vCPUs (Intel Xeon).", "r²SCAN single point with band energies, 4 runs (10 atoms, 256 k-points): from 12 s (bands at 312 k-points) to 57 s (bands at 320 k-points) on 16 vCPUs (Intel Xeon), summing to 2.2 min.", "BoltzTraP2, band interpolation and Boltzmann transport, 3 runs (10 atoms, 5 bands): from 2 s (56 irreducible k-points) to 3 s (312 irreducible k-points) on 4 vCPUs (AMD EPYC), summing to 8 s.", "Together these used 39 vCPU-minutes."]}}